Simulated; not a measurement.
{"formula": "Cu8GeSe6", "space_group": "Cc", "property": "relaxed structure and formation energy", "method": {"name": "r²SCAN", "program": "dft", "known_error": "On compounds other than oxides and halides in our tests, it missed measured formation enthalpies by 0.06 eV per atom and volumes by 1.6% on average. Its competing phases and elements may have used any of our builds. Put on one zero, their energies agreed within 0.13 meV per atom in nine of ten, but about one magnetic run in fifty ended in another state."}, "notes": ["A learned potential took the relaxation's first steps, and DFT finished it. No distortion of lower symmetry was looked for, except any that an order of spins or orbitals brings, so the crystal may be unstable against one.", "The hull is built from a list of measured and predicted phases of these elements, in the same method. Most of those were relaxed by a learned potential and then loosely by DFT, which in a few left the potential's cell as it was.", "In our tests the cohesive energies of 22 transition metals missed by 0.4 eV per atom on average, and a compound carries its elements' errors in proportion.", "A label such as Cu1 counts that element's sites, in the structure's order.", "The formation energy is relative to fcc Cu, diamond Ge and trigonal Se.", "Our list of phases has no other structure of this formula, so none was compared.", "The relaxed crystal is itself among the listed phases, one from the Materials Project.", "r²SCAN puts Cu's and Ag's filled d levels too high, so such a compound's gap is typically 0.6 to 1.1 eV too narrow, and can close."], "caution": "Some of these results are doubtful; see the notes after them.", "structure": {"cell": {"a": 7.435, "b": 12.816, "c": 11.597, "beta": 90.53}, "sites": [["Cu", "4a", 0, 0.0236, 0], ["Cu", "4a", 0.0039, 0.3104, 0.6134], ["Cu", "4a", 0.0105, 0.0245, 0.2323], ["Cu", "4a", 0.2206, 0.0895, 0.6157], ["Cu", "4a", 0.2369, 0.2463, 0.9855], ["Cu", "4a", 0.2808, 0.2585, 0.497], ["Cu", "4a", 0.2856, 0.4092, 0.1151], ["Cu", "4a", 0.2895, 0.2527, 0.7297], ["Ge", "4a", 0.4963, 0.002, 0.8551], ["Se", "4a", 0.0043, 0.4977, 0.6533], ["Se", "4a", 0.0064, 0.318, 0.3999], ["Se", "4a", 0.0216, 0.1772, 0.1088], ["Se", "4a", 0.228, 0.0868, 0.4034], ["Se", "4a", 0.2723, 0.4165, 0.9005], ["Se", "4a", 0.4994, 0.3331, 0.2481]], "relaxed_in": "r²SCAN", "before_relaxation": {"source": "a calculated one from the Alexandria database", "space_group": "Cc", "cell": {"a": 7.509, "b": 12.925, "c": 11.628, "beta": 90.32}, "sites": [["Cu", "4a", 0, 0.0244, 0], ["Cu", "4a", 0.0002, 0.3105, 0.6124], ["Cu", "4a", 0.0062, 0.0237, 0.2355], ["Cu", "4a", 0.218, 0.0915, 0.6176], ["Cu", "4a", 0.2322, 0.2447, 0.9806], ["Cu", "4a", 0.283, 0.2604, 0.4971], ["Cu", "4a", 0.2828, 0.4077, 0.1146], ["Cu", "4a", 0.2848, 0.2562, 0.7343], ["Ge", "4a", 0.4927, 0.0022, 0.8544], ["Se", "4a", 0.0014, 0.4985, 0.6505], ["Se", "4a", 0.0072, 0.3167, 0.3987], ["Se", "4a", 0.0219, 0.1774, 0.111], ["Se", "4a", 0.2238, 0.0883, 0.4034], ["Se", "4a", 0.2714, 0.4168, 0.8986], ["Se", "4a", 0.495, 0.3317, 0.2498]]}}, "values": {"formation_energy_eV_per_atom": -0.158, "energy_above_hull_meV_per_atom": 72, "cohesive_energy_eV_per_atom": 3.5, "band_gap_eV": 0.52, "gap_is_direct": false, "least_direct_gap_eV": 0.69, "density_g_per_cm3": 6.34, "volume_Å3_per_atom": 18.42, "magnetic_order": "none", "dimensions_of_bonding": 3, "is_polar": true, "nearest_neighbours_Å": {"Cu–Se": 2.33, "Ge–Se": 2.34}, "neighbours": {"Cu1, Cu2 and Cu6": "3 Se at 2.34 to 2.48 Å and 3 Cu at 2.55 to 2.70 Å", "Cu3": "4 Se at 2.43 to 2.75 Å and 3 Cu (1 at 2.54, 1 at 2.61 and 1 at 2.69 Å) [CuSe₄, with angles of 77 to 148°]", "Cu4": "3 Se (1 at 2.45, 1 at 2.46 and 1 at 2.47 Å) and 4 Cu at 2.53 to 2.61 Å", "Cu5": "4 Se (3 at 2.33 to 2.41 and 1 at 3.41 Å) and 3 Cu (1 at 2.57, 1 at 2.60 and 1 at 3.00 Å) [CuSe₄, with angles of 90 to 135°; 1 more Se at 3.77 Å]", "Cu7": "3 Se (1 at 2.41, 1 at 2.45 and 1 at 2.49 Å) and 3 Cu (1 at 2.55, 1 at 2.60 and 1 at 2.61 Å)", "Cu8": "4 Se at 2.41 to 2.89 Å and 4 Cu at 2.53 to 3.00 Å", "Ge": "4 Se (1 at 2.34, 2 at 2.37 and 1 at 2.38 Å) [GeSe₄ tetrahedron, angles 100 to 117°]", "Se1": "1 Ge at 2.34 Å and 3 Cu at 2.45 Å", "Se2 and Se4": "1 Ge at 2.37 Å and 4 Cu at 2.39 to 2.69 Å", "Se3": "5 Cu at 2.33 to 2.43 Å", "Se5": "1 Ge at 2.38 Å and 5 Cu at 2.41 to 2.89 Å", "Se6": "8 Cu (5 at 2.41 to 2.47 and 3 at 3.41 to 3.46 Å)"}, "shortest_distances_of_other_pairs_Å": {"Cu–Ge": 3.61}, "lowest_mixture_of_other_formulas": [{"formula": "Cu3GeSe4", "space_group": "I-42m", "share_of_atoms": 0.533, "formation_energy_eV_per_atom": -0.312, "structure_is_from": "OQMD"}, {"formula": "Cu3Se2", "space_group": "P-42_1m", "share_of_atoms": 0.333, "formation_energy_eV_per_atom": -0.191, "structure_is_from": "the Materials Project"}, {"formula": "Cu", "share_of_atoms": 0.133}], "energy_above_that_mixture_meV_per_atom": 72}, "measured": ["Measured on Cu8GeSe6 (α, hexagonal, P63cm): density 6.6 g/cm³.", "Measured on Cu8GeSe6 (P63cm): formation enthalpy -0.2221 eV/atom (EMF with Cu4RbCl3I2 solid electrolyte).", "Measured on Cu8GeSe6 (P63cm): formation enthalpy -321.4 kJ/mol (EMF with Cu4RbCl3I2 solid electrolyte)."], "notes_on_the_results": {"notes": ["With a gap as narrow as this crystal's, r²SCAN can put the wrong valley lowest, as it does in Ge.", "Through its 3 to 4 Se, each Cu shares a face with 0 to 1 Cu, edges with 0 to 2 Cu, and corners with 9 to 13 Cu (Cu–Se–Cu 62 to 166°) and 2 Ge. Through its 4 Se, Ge shares corners with 16 Cu.", "No moments survive from a start with parallel spins.", "The band gap is indirect, from a point near k = (0.64, 0, 0.49) to Γ. The least direct gap lies at Γ. Here k is in the reciprocal axes of the conventional cell."]}, "run_times": {"relaxation_and_ground_state": ["The learned potential PET-MAD, first guess at the structure, which DFT may not use (30 atoms): 14 s on 4 vCPUs (AMD EPYC).", "r²SCAN single point, 3 runs (30 atoms): from 38 s (18 k-points, spin-polarised) to 49 s (75 k-points) on 16 vCPUs (Intel Xeon), summing to 2.1 min.", "r²SCAN relaxation (30 atoms, 45 k-points, 6 steps): 79 s on 16 vCPUs (Intel Xeon).", "r²SCAN single point with band energies, 2 runs (30 atoms, 48 k-points): 18 s (bands at 15 k-points) and 2.0 min (bands at 90 k-points) on 16 vCPUs.", "Together these used 92 vCPU-minutes."]}}